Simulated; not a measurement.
{"formula": "BaFeO3", "space_group": "Pm-3m", "property": "vacancy", "of": {"defect": "O vacancy", "charge": 0}, "method": {"name": "r²SCAN+U (U = 2.5 eV on Fe) supercell, relaxed in a fixed cell", "program": "dft", "known_error": ""}, "notes": ["It is in a ferromagnetic supercell of 60 atoms that repeats every 9.7 Å.", "The crystal is a metal, so the vacancy's electrons weren't started on chosen atoms, where a U might hold them.", "With a U, the energy of elemental O has a shift that is fitted to measured formation enthalpies.", "In the compound the chemical potential of O is at most its element's, and wherever it is lower, the vacancy costs less by as much.", "The remaining notes are on the crystal's structure and ground state.", "r²SCAN+U can choose the wrong magnetic order, or give one to a crystal that really has none."], "caution": "The crystal's structure or ground state is in some doubt; see the notes after the results.", "values": {"formation_energy_with_its_atom_put_in_its_element_eV": 0.23, "the_same_with_no_atom_moved_eV": 1.71, "element_as": "O₂'s fitted energy", "change_of_net_moment_muB": 1.7}, "structure": {"cell": {"a": 3.962}, "sites": [["Ba", "1a", 0, 0, 0], ["Fe", "1b", 0.5, 0.5, 0.5], ["O", "3c", 0, 0.5, 0.5]], "relaxed_in": "r²SCAN+U (U = 2.5 eV on Fe)", "starting_structure": "a calculated one from the Materials Project"}, "ground_state": {"method": "r²SCAN+U", "program": "dft", "energy_above_hull_meV_per_atom": 48, "magnetic_order": "ferromagnetic"}, "notes_on_the_results": {"notes": ["Relaxing moves the nearest atoms: 2 Fe by 0.20 Å outwards.", "A learned potential (PET-OMat) gave DFT its first guess, and found no other low minimum by pushing the atoms around this vacancy.", "The remaining notes are on the crystal's structure and ground state.", "The crystal lies 48 meV per atom above another structure of this formula, in space group R3m.", "The Fe ions lie on a symmetry axis and, by a rough count from the net moment, may have their d level partly filled, and no run started from a Jahn–Teller distortion that alternates from ion to ion. So r²SCAN+U could have missed a gap that needs such a distortion, or an order of the orbitals or charges.", "The crystal comes out as a metal with its U, which suits insulators: a U favours moments, and an order of charges or orbitals that would open a gap can be missed."]}, "run_times": {"this_property": ["The learned potential PET-OMat, relaxations of a supercell with a vacancy (59 atoms, 1 defect position): 29 s on 16 vCPUs (AMD EPYC).", "r²SCAN+U relaxation in a fixed cell, 2 runs (3×3×3 k-mesh, spin-polarised, 5 steps): 85 s (59 atoms) and 93 s (60 atoms) on 16 vCPUs (AMD EPYC).", "r²SCAN+U single point, 2 runs (5 atoms, spin-polarised): 16 s (324 k-points) and 57 s (2,304 k-points) on 4 vCPUs (AMD EPYC).", "r²SCAN+U single point, 2 runs (59 atoms, spin-polarised): 38 s (3×3×3 k-mesh) and 3.9 min (192 k-points) on 16 vCPUs (AMD EPYC).", "Together these used 2.2 vCPU-hours.", "Its runs, timed or not, include those on the perfect crystal, but not any shared ones behind its element's energy."]}}